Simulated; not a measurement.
{"material": "amorphous Si₅₂Mg₄₈ oxide", "family": "silicate glasses and oxynitrides", "design": {"base": "Si", "second": "Mg", "second_percent": 48, "third": null, "third_percent": 0, "fourth": null, "fourth_percent": 0, "nitrogen": 0}, "nominal_atomic_percent": {"Mg": 19.05, "O": 60.32, "Si": 20.63}, "method": "One cell of this glass, which learned potentials quenched from the melt and DFT then relaxed. One cell's values scatter about the glass's. Springs kept the hot anions from pairing. So fast a quench leaves more disorder than a real glass has, and the composition may really crystallise or unmix. VASP then calculated the cells in r²SCAN+rVV10 at one k-point, without spin. A cell counts as relaxed if no force is over 0.15 eV/Å. A learned potential proposes how the ions follow a strain or a field, and directions in which it slides are pinned. That can leave one cell's modulus a fifth too high. The moduli are Voigt's averages, an upper bound. Neighbours are counted within 1.32 times the cation's usual distance to its three nearest anions, and their means are over the cations. The mean bond length averages each kind of bond's median. The formation energy is from the elements' crystals and molecules, whose runs had their own cutoff and k-meshes, with no correction. The electrons' responses are plain r²SCAN's. The spectrum is of independent electrons on a finer mesh, with the empty bands raised by HSE06's shift. Tauc's line is fitted where α is 30,000 to 200,000 per cm, and no gap is given where it ends well below the cells' lowest transitions. The index is at 633 nm, from ε∞ in a finite field, with that spectrum's dispersion.", "check_against_measurements": {"summary": "Against measurements on dense films and bulk glasses of oxides and oxynitrides, this method's mean error, and its root-mean-square error in a change, were: density 1% low and 5% (45 cases); Young's modulus 18% low and 21% (29 cases); index 1% high and 3% (34 cases); dielectric constant κ 3% low and 37% (76 cases); Tauc gap 13% low and 23% (31 cases, and 1 with no value). Over amorphous materials of all sorts, they were 1% high and 2% for 50 bond lengths, and 1% high and 13% for 53 coordination numbers. No formation energy or thermal conductivity was compared.", "properties": {"density": {"bar": "met", "least_change_taken_as_resolved": "12%"}, "Young's modulus": {"bar": "missed, with an error in a change of 21% (23% among films), against a bar of 11% and 64% for predicting no change", "least_change_taken_as_resolved": "26%"}, "refractive index": {"bar": "missed, with an error in a change of 4.1% among films, against a bar of 3.5% and 19% for predicting no change", "least_change_taken_as_resolved": "7%"}, "dielectric constant κ": {"bar": "missed, with an error in a change of 37% (45% among films), against a bar of 15% and 90% for predicting no change", "least_change_taken_as_resolved": "57%"}, "Tauc gap": {"bar": "missed, with an error in a change of 23%, against a bar of 9% and 39% for predicting no change", "least_change_taken_as_resolved": "26%"}, "mean bond length": {"bar": "missed, with an error in a change of 2.7% among films, against a bar of 2% and 22% for predicting no change", "least_change_taken_as_resolved": "4%"}, "mean coordination number": {"bar": "missed, with an error in a change of 13% (15% among films), against a bar of 10% and 69% for predicting no change", "least_change_taken_as_resolved": "17%"}}}, "atoms_in_the_cell": {"Mg": 19, "O": 61, "Si": 21}, "density_g_per_cm3": 2.63, "youngs_modulus_gpa": 97.816, "mean_coordination": 4.3, "mean_bond_length_angstrom": 1.82, "formation_energy_ev_per_atom": -2.984, "static_dielectric_constant": 6.283, "refractive_index": 1.561, "tauc_gap_ev": 5.813, "bulk_modulus_gpa": 67.402, "shear_modulus_gpa": 38.874, "electronic_dielectric_constant": 2.405, "hse06_gap_between_levels_at_gamma_ev": 5.466, "failures": [], "structure_from_the_learned_potential": {"cubic_cell_side_angstrom": 10.9, "positions_angstrom": {"Mg": [[9.513, 10.532, 10.727], [8.275, 6.439, 9.783], [7.496, 1.033, 8.454], [8.801, 0.672, 3.668], [5.396, 3.075, 10.783], [9.289, 6.949, 6.939], [9.763, 4.468, 7.261], [7.502, 4.476, 1.557], [1.988, 3.357, 3.334], [9.429, 9.628, 7.74], [4.788, 0.775, 7.391], [6.809, 4.314, 8.443], [5.796, 6.787, 0.516], [0.687, 10.124, 2.132], [9.495, 3.38, 4.466], [2.863, 9.04, 0.375], [5.853, 1.121, 2.1], [2.493, 0.474, 5.76], [9.175, 7.362, 1.318]], "O": [[9.984, 7.119, 10.474], [9.32, 5.608, 5.473], [6.276, 8.325, 2.046], [2.501, 10.749, 1.577], [8.38, 1.083, 10.195], [8.342, 5.472, 8.11], [3.675, 7.21, 0.906], [10.553, 0.524, 1.138], [6.645, 0.467, 6.761], [4.894, 3.754, 3.829], [6.36, 7.242, 9.561], [10.15, 2.083, 3.168], [2.448, 3.376, 8.756], [2.753, 4.99, 10.718], [10.419, 9.478, 9.385], [3.734, 7.835, 5.258], [2.873, 1.073, 7.613], [0.465, 1.747, 8.347], [7.436, 3.623, 10.21], [7.915, 2.009, 4.844], [5.898, 8.804, 4.617], [2.853, 5.822, 8.188], [9.221, 0.599, 7.493], [1.204, 6.229, 1.661], [7.726, 6.222, 0.795], [0.834, 8.809, 0.683], [1.711, 7.737, 6.812], [7.734, 7.188, 3.955], [4.118, 10.297, 6.096], [8.13, 8.212, 7.884], [1.486, 6.939, 4.217], [1.621, 9.45, 4.881], [4.092, 9.795, 10.029], [8.498, 9.191, 0.897], [10.248, 2.869, 6.274], [10.135, 8.841, 6.106], [5.533, 8.313, 7.195], [4.124, 1.984, 1.03], [5.302, 6.353, 3.424], [5.518, 4.762, 1.36], [10.009, 6.682, 3.057], [8.331, 4.611, 3.317], [5.282, 2.401, 5.962], [9.683, 2.96, 0.7], [2.859, 2.249, 4.708], [0.098, 5.967, 7.723], [3.175, 4.989, 2.444], [7.164, 2.404, 1.38], [1.468, 7.62, 9.391], [6.618, 9.853, 9.11], [0.503, 4.521, 3.666], [7.373, 10.715, 2.771], [10.318, 10.188, 3.738], [4.893, 4.323, 9.265], [0.411, 0.416, 5.98], [2.172, 1.244, 10.248], [5.512, 1.189, 9.399], [4.969, 1.069, 3.717], [1.449, 2.34, 1.657], [7.41, 2.827, 7.376], [6.088, 10.549, 0.669]], "Si": [[0.634, 6.031, 3.181], [4.787, 4.949, 2.787], [2.657, 1.312, 0.895], [6.604, 8.348, 8.414], [4.487, 2.313, 4.522], [6.245, 7.661, 3.563], [3.31, 4.649, 9.207], [2.038, 1.825, 8.742], [6.916, 1.924, 6.106], [8.793, 5.974, 4.006], [4.836, 8.903, 5.849], [10.477, 1.463, 7.022], [0.192, 8.237, 10.197], [2.15, 7.928, 5.297], [10.668, 2.033, 1.653], [7.148, 9.681, 1.602], [8.208, 2.442, 0.113], [5.449, 10.581, 10.037], [1.49, 6.698, 8.032], [2.711, 5.935, 1.116], [0.03, 9.873, 5.185]]}}, "structure_relaxed_by_dft": {"cubic_cell_side_angstrom": 10.858, "positions_angstrom": {"Mg": [[9.494, 10.508, 10.661], [8.241, 6.329, 9.779], [7.448, 1.001, 8.419], [8.772, 0.676, 3.667], [5.387, 3.055, 10.744], [9.253, 6.915, 6.911], [9.751, 4.452, 7.251], [7.468, 4.472, 1.559], [1.979, 3.349, 3.347], [9.39, 9.576, 7.698], [4.74, 0.778, 7.379], [6.772, 4.296, 8.382], [5.771, 6.768, 0.522], [0.676, 10.076, 2.129], [9.448, 3.374, 4.456], [2.854, 9.011, 0.396], [5.829, 1.133, 2.106], [2.473, 0.471, 5.728], [9.158, 7.358, 1.301]], "O": [[9.946, 7.061, 10.415], [9.307, 5.575, 5.45], [6.251, 8.307, 2.044], [2.491, 10.707, 1.597], [8.366, 1.111, 10.132], [8.304, 5.452, 8.056], [3.664, 7.192, 0.929], [10.522, 0.528, 1.129], [6.588, 0.44, 6.73], [4.896, 3.728, 3.811], [6.339, 7.186, 9.529], [10.12, 2.075, 3.17], [2.402, 3.368, 8.717], [2.767, 4.968, 10.667], [10.389, 9.427, 9.333], [3.736, 7.805, 5.204], [2.831, 1.067, 7.583], [0.423, 1.724, 8.342], [7.452, 3.68, 10.164], [7.873, 2.008, 4.824], [5.894, 8.798, 4.614], [2.879, 5.794, 8.124], [9.156, 0.578, 7.437], [1.182, 6.184, 1.622], [7.696, 6.223, 0.835], [0.822, 8.761, 0.689], [1.724, 7.717, 6.772], [7.711, 7.176, 3.972], [4.08, 10.258, 6.088], [8.084, 8.184, 7.819], [1.488, 6.919, 4.169], [1.617, 9.422, 4.837], [4.057, 9.761, 9.987], [8.468, 9.173, 0.872], [10.207, 2.858, 6.251], [10.102, 8.781, 6.076], [5.481, 8.256, 7.183], [4.123, 1.982, 1.046], [5.294, 6.328, 3.427], [5.489, 4.752, 1.341], [9.964, 6.667, 3.036], [8.287, 4.593, 3.308], [5.246, 2.403, 5.961], [9.669, 2.982, 0.703], [2.839, 2.232, 4.697], [0.121, 5.938, 7.692], [3.159, 4.968, 2.443], [7.125, 2.41, 1.342], [1.49, 7.58, 9.355], [6.589, 9.808, 9.083], [0.488, 4.502, 3.653], [7.348, 10.696, 2.765], [10.258, 10.143, 3.714], [4.883, 4.271, 9.205], [0.4, 0.409, 5.953], [2.162, 1.239, 10.224], [5.485, 1.196, 9.363], [4.959, 1.04, 3.731], [1.457, 2.347, 1.664], [7.379, 2.789, 7.362], [6.057, 10.525, 0.671]], "Si": [[0.626, 6.006, 3.149], [4.772, 4.929, 2.778], [2.654, 1.311, 0.911], [6.572, 8.299, 8.385], [4.468, 2.297, 4.515], [6.226, 7.647, 3.56], [3.305, 4.617, 9.153], [2.002, 1.813, 8.721], [6.876, 1.901, 6.085], [8.76, 5.956, 3.992], [4.818, 8.876, 5.833], [10.419, 1.449, 6.996], [0.199, 8.184, 10.15], [2.153, 7.903, 5.252], [10.638, 2.035, 1.653], [7.123, 9.661, 1.596], [8.198, 2.469, 0.094], [5.416, 10.544, 10.003], [1.515, 6.673, 7.988], [2.702, 5.908, 1.108], [0.023, 9.825, 5.155]]}}, "run_times": ["melt and quench on the learned potential PET-MAD-S 1.6 (with VASP's single points, to correct its pressure), 6 runs (98 to 101 atoms): 5,096 to 6,562 s each on 4 vCPUs (AMD EPYC).", "r²SCAN+rVV10 relaxation in VASP, 6 runs (98 to 101 atoms): 242 to 387 s each on 16 vCPUs (AMD EPYC, Intel Xeon).", "r²SCAN response to a field in VASP, 4 runs (98 to 101 atoms): 448 to 1,025 s each on 16 vCPUs (AMD EPYC, Intel Xeon).", "r²SCAN+rVV10 force constants in VASP, 4 runs (98 to 101 atoms): 488 to 610 s each on 16 vCPUs (AMD EPYC).", "r²SCAN+rVV10 elastic constants in VASP, 6 runs (98 to 101 atoms): 604 to 2,092 s each on 16 vCPUs (AMD EPYC, Intel Xeon).", "HSE06 levels in VASP, 4 runs (98 to 101 atoms): 79 to 141 s each on 16 vCPUs (AMD EPYC, Intel Xeon).", "r²SCAN optical spectrum in VASP, 4 runs (98 to 101 atoms): 276 to 637 s each on 16 vCPUs (AMD EPYC, Intel Xeon).", "r²SCAN response to a field in VASP (again, by damped steps, as the Born charges had missed their sum rule) (101 atoms): 1,503 s on 16 vCPUs (AMD EPYC)."]}